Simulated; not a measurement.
{"material": "amorphous Sb₁₁Te₅₀Se₃₉", "nominal_atomic_percent": {"Sb": 11.0, "Se": 39.0, "Te": 50.0}, "how_its_cells_were_made": "A learned potential (a NEP) cooled 6 melts of about 100 atoms (starting temperature 1200 K) at 0.7 K/ps, under 0.3 GPa, and another, PET-MAD, annealed them. VASP, in r²SCAN+rVV10 without spin, then relaxed each glass's atoms and volume at 0 K. The melts were cooled under a load, which was chosen to bring six trial glasses near their measured densities. So fast a quench leaves more disorder than a real glass has, and the composition may really crystallise or unmix.", "cell": "Number 4 of 6. One cell's values scatter about the glass's.", "atoms_in_the_cell": {"Sb": 12, "Se": 40, "Te": 51}, "structure": {"method": "A learned potential's quench, last relaxed in r²SCAN+rVV10 by our DFT code.", "cubic_cell_side_angstrom": 15.097, "positions_angstrom": {"Sb": [[5.36, 6.16, 0.58], [11.71, 5.7, 8.42], [8.75, 4.25, 10.03], [8.1, 14.03, 3.12], [6.77, 1.04, 11.97], [11.08, 13.64, 5.88], [2.27, 9.64, 11.82], [4.32, 15.08, 9.37], [1.78, 7.56, 15.09], [1.74, 13.8, 4.72], [4.35, 13.14, 12.74], [11.89, 14.08, 1.84]], "Se": [[6.34, 1.54, 8.65], [9.6, 12.69, 1.47], [12.77, 2.64, 6.1], [12.58, 8.85, 1.55], [4.19, 1.34, 11.72], [14.06, 12.84, 13.41], [2.39, 11.87, 0.38], [6.32, 3.08, 13.74], [9.61, 4.26, 7.59], [5.18, 13.4, 6.8], [9.71, 9.44, 6.83], [13.34, 11.28, 11.58], [10.79, 5.63, 10.89], [10.01, 12.25, 12.56], [2.41, 7.14, 12.58], [10.12, 7.93, 8.65], [1.54, 1.4, 4.61], [14.3, 13.95, 4.24], [5.45, 10.35, 9.64], [7.11, 6.24, 10.09], [7.71, 3.91, 3.2], [0.83, 10.13, 14.56], [8.96, 8.82, 11.74], [6.02, 13.52, 10.68], [12.8, 9.53, 13.0], [14.04, 1.17, 1.69], [12.23, 6.49, 5.37], [8.26, 10.98, 11.39], [0.02, 10.61, 8.88], [6.22, 6.86, 13.34], [1.77, 13.44, 7.27], [8.74, 12.66, 5.27], [10.78, 0.39, 3.71], [4.02, 8.34, 1.02], [3.97, 4.91, 3.34], [1.62, 0.3, 13.88], [7.45, 7.64, 2.58], [3.98, 4.99, 8.45], [13.61, 2.33, 11.64], [10.76, 5.84, 2.09]], "Te": [[11.1, 9.18, 3.63], [11.22, 14.6, 9.96], [12.36, 3.79, 2.15], [3.13, 4.69, 14.55], [3.2, 2.19, 6.35], [5.38, 0.8, 0.62], [4.14, 13.73, 1.93], [7.49, 14.7, 7.3], [6.12, 11.92, 2.77], [2.91, 3.19, 1.81], [8.22, 8.36, 14.14], [12.76, 9.43, 8.99], [13.55, 5.86, 13.88], [13.85, 4.52, 5.01], [7.01, 14.24, 14.17], [2.52, 10.63, 3.8], [14.61, 5.2, 1.24], [9.09, 2.33, 1.47], [10.35, 0.84, 7.7], [13.0, 2.15, 14.68], [5.06, 1.14, 4.47], [0.78, 14.01, 0.71], [6.2, 11.08, 7.31], [2.25, 12.77, 10.71], [0.55, 6.44, 7.93], [0.23, 14.38, 11.8], [0.96, 8.33, 3.32], [10.51, 11.58, 8.13], [8.67, 9.94, 2.37], [3.53, 8.61, 9.35], [8.58, 4.01, 14.46], [7.59, 1.97, 5.06], [0.38, 9.38, 6.68], [2.1, 6.16, 4.62], [5.23, 4.64, 10.68], [13.36, 2.76, 8.87], [14.27, 10.84, 1.82], [14.09, 7.18, 10.12], [3.12, 9.93, 6.53], [0.01, 4.3, 12.21], [10.8, 10.69, 14.33], [10.79, 0.44, 14.63], [12.94, 11.64, 4.27], [4.76, 10.35, 12.95], [5.58, 8.12, 4.28], [0.9, 3.59, 8.67], [13.49, 13.37, 8.92], [5.9, 4.68, 6.79], [6.74, 7.29, 6.63], [0.3, 0.3, 8.18], [9.95, 5.31, 4.46]]}}, "density": {"method": "The volume that VASP's r²SCAN+rVV10 gave after the learned potential's quench.", "known_error": "It was about 4% under the measured density in 32 chalcogenide glasses and films.", "g_per_cm3": 5.37}, "thermal_conductivity": {"method": "Calculated by the harmonic theory of Allen and Feldman, in r²SCAN+rVV10 without spin, by our plane-wave PAW DFT code. That relaxed the cell's atoms again at its volume, to 0.003 eV/Å, and found its force constants by perturbation theory, at 300 eV and Γ. They were interpolated to 4×4×4 wavevectors. The long-ranged forces of the Born charges are left out in this cell, and the levels there are smeared by 0.05 eV. A mode's diffusivity sums its couplings to the others by the heat flux, and we gave that sum's delta function a Gaussian's standard deviation of 0.28 meV, which is four spacings of the lower half of the modes. The modes have Bose–Einstein statistics, and the structure is frozen at every temperature. Anharmonicity, the long free paths of sound waves, any electrons' heat and a film's interfaces are left out.", "known_error": "It usually reads low, and it failed its check on changes. For about 35 chalcogenide glasses and films at room temperature, it gave a median of about 0.75 of the measured value, and 0.6 to 1.15 for eight in ten. Most bulk selenides read about 0.7, as did Ge₂Sb₂Te₅, the best-measured film, while one laboratory's films and two Te-rich glasses mostly read high. It followed the changes among bulk Ge–Ga–Se glasses, but among like tellurides it did worse than assuming none. Other temperatures are unchecked, and many such glasses soften or crystallise below 600 K.", "at_300_k_w_per_m_k": 0.142, "along_x_y_and_z_at_300_k_w_per_m_k": [0.129, 0.147, 0.15], "by_temperature_w_per_m_k": {"100 K": 0.133, "150 K": 0.138, "200 K": 0.14, "250 K": 0.141, "300 K": 0.142, "400 K": 0.142, "500 K": 0.143, "600 K": 0.143}, "notes_on_the_results": {"cautions": ["Its response to a field was very uneven, or off by over 10% by the program's estimate, so it was run again without the field."]}}, "run_times": ["r²SCAN+rVV10 relaxation, perturbation theory with a field and Allen–Feldman sums in our DFT code (103 atoms): 4,212 s on 16 vCPUs (AMD EPYC).", "r²SCAN+rVV10 relaxation, perturbation theory and Allen–Feldman sums in our DFT code (103 atoms): 3,372 s on 16 vCPUs (AMD EPYC)."]}